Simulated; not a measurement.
{"formula": "C42H24N4", "space_group": "P-1", "property": "spin–orbit splittings at the band edges", "method": {"name": "r²SCAN with spin–orbit coupling", "program": "dft", "known_error": "In our tests on 11 semiconductors with no atom heavier than tellurium, r²SCAN's split-off energies were typically 5% under the measured ones (in Carrier and Wei, arXiv:cond-mat/0403409), while its gaps are usually too narrow, and its spin splittings have had only one test against measurement (Sakano et al., arXiv:1205.3005)."}, "notes": ["The bands, and so the gap, were made self-consistent with spin–orbit coupling, with no atom moved.", "The crystal has an inversion, which with time reversal keeps every level twofold, so no band's spins are split.", "Coordinates of k are in the reciprocal axes of the conventional cell."], "caution": "The crystal's structure or ground state is in some doubt; see the notes after the results.", "values": {"r²SCAN_gap_without_the_coupling_eV": 0.59, "r²SCAN_gap_with_the_coupling_eV": 0.59, "valence_top_at": "Γ", "conduction_bottom_at": "zone-boundary point k = (0, 0.5, 0.5)", "valence_spin_splitting_meV": 0, "valence_spin_splitting_coefficient_α_eV_Å": 0, "conduction_spin_splitting_meV": 0, "conduction_spin_splitting_coefficient_α_eV_Å": 0}, "structure": {"cell": {"a": 6.938, "b": 10.853, "c": 11.058, "alpha": 57.24, "beta": 88.97, "gamma": 87.55}, "sites": [["C", "2i", 0.0077, 0.0445, 0.3531], ["C", "2i", 0.0172, 0.0893, 0.2058], ["C", "2i", 0.055, 0.77, 0.9017], ["C", "2i", 0.0734, 0.8566, 0.6109], ["C", "2i", 0.0806, 0.9019, 0.461], ["C", "2i", 0.1001, -0.0069, 0.169], ["C", "2i", 0.1344, 0.6755, 0.8657], ["C", "2i", 0.1442, 0.7189, 0.7219], ["C", "2i", 0.158, 0.8101, 0.4187], ["C", "2i", 0.1676, 0.8548, 0.2746], ["C", "2i", 0.2231, 0.4552, 0.3855], ["C", "2i", 0.2535, 0.428, 0.5204], ["C", "2i", 0.3662, 0.5205, 0.2788], ["C", "2i", 0.4077, 0.009, 0.8305], ["C", "2i", 0.4257, 0.1, 0.5336], ["C", "2i", 0.4315, 0.1411, 0.3937], ["C", "2i", 0.4281, 0.4659, 0.5544], ["C", "2i", 0.4412, 0.2257, 0.101], ["C", "2i", 0.4636, 0.4402, 0.6919], ["C", "2i", 0.487, 0.9146, 0.79], ["C", "2i", 0.4936, 0.9571, 0.6456], ["H", "2i", 0.0452, 0.7377, 1.0132], ["H", "2i", 0.1124, 0.0306, 0.0563], ["H", "2i", 0.0894, 0.4247, 0.3608], ["H", "2i", 0.145, 0.3756, 0.6034], ["H", "2i", 0.1922, 0.5677, 0.9471], ["H", "2i", 0.2147, 0.7015, 0.4984], ["H", "2i", 0.211, 0.6426, 0.6979], ["H", "2i", 0.2326, 0.7811, 0.2464], ["H", "2i", 0.3428, 0.54, 0.1729], ["H", "2i", 0.3682, 0.176, 0.5614], ["H", "2i", 0.3558, 0.3871, 0.775], ["H", "2i", 0.3788, 0.2498, 0.3102], ["N", "2i", 0.3392, 0.0891, 0.8595], ["N", "2i", 0.3777, 0.3418, 0.0173]], "relaxed_in": "r²SCAN+rVV10", "starting_structure": "a measured one from the Crystallography Open Database"}, "ground_state": {"method": "r²SCAN+rVV10", "program": "dft", "energy_above_hull_meV_per_atom": 234, "magnetic_order": "none"}, "notes_on_the_results": {"notes": ["Without the coupling, neither edge is a threefold level that lies clear of the other bands, so no split-off energy is given.", "The remaining notes are on the crystal's structure and ground state.", "In our tests on crystals of molecules, so narrow a gap in r²SCAN+rVV10 was typically 25 to 40% narrower than HSE06's, which may itself be too narrow."]}, "run_times": {"this_property": ["r²SCAN single point, 2 runs (70 atoms): 10 s (12 k-points) and 32 s (72 k-points) on 16 vCPUs (Intel Xeon).", "r²SCAN single point with band energies, 2 runs (70 atoms, 36 k-points): 27 s (bands at 14 k-points) and 28 s (bands at 136 k-points) on 16 vCPUs.", "r²SCAN+SOC single point with band energies (70 atoms, 30 k-points, with a search for the band edges over many further k-points): 53 s on 16 vCPUs (Intel Xeon).", "Together these used 40 vCPU-minutes."]}}